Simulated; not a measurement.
{"formula": "Sc4GeSe3", "space_group": "Cmmm", "property": "orbital make-up of the electronic states", "method": {"name": "r²SCAN, with Löwdin's projections of the states", "program": "our DFT code", "known_error": "In our tests on 61 crystals, our DFT code and VASP agreed within 0.05 eV on a centre and 1 point on a share nine times in ten, but another choice of orbitals often changes a share by 10 to 60% of itself, and typically moves a centre by 0.1 eV, or by 0.3 for an early metal's d and 0.7 for a metal's p."}, "notes": ["Our DFT code projects the states on free atoms' orbitals, made orthogonal by Löwdin's method, and our own script averages over energy, so counts and shares are approximate.", "A shell's centre is the mean energy of the middle 80% of its filled states, over all its element's atoms, and its marks are the means around their 10% and 90% points. Its count includes its share of the bonds, so a formally empty shell has one too.", "Energies are from the Fermi level, and states are counted down to −17 eV. A shell may have gaps between its marks, so its centre is a mean and needn't be a level. Weight in a distant band can pull a mark far out, and the centre too.", "Densities of states are of both spins, and are converged to about 5%, except beside narrow peaks and in dips. Those at the Fermi level are averaged over about 0.1 eV, so beside a steep edge they take in its tail.", "The rest of the states lies in shells that aren't named, such as most elements' outer s, or in no orbital, as between the atoms. Most metals' empty p shells aren't projected on, so their neighbours' counts and shares take in part of that weight.", "The d shell of Sc is wide enough to take in part of the neighbours' states, so its weight in the filled states and at the Fermi level can be too high.", "These states are calculated without spin–orbit coupling, which would split Se 4p."], "values": {"filled_shells": {"Sc 3d": {"electrons_per_atom": 1.9, "centre_eV": -3.13, "lower_mark_eV": null, "upper_mark_eV": -0.3}, "Ge 4s": {"electrons_per_atom": 1.4, "centre_eV": -8.99, "lower_mark_eV": -9.4, "upper_mark_eV": -7.2}, "Ge 4p": {"electrons_per_atom": 3.4, "centre_eV": -2.38, "lower_mark_eV": -4.7, "upper_mark_eV": -1.6}, "Se 4p": {"electrons_per_atom": 4.8, "centre_eV": -4.98, "lower_mark_eV": -6.3, "upper_mark_eV": -3.7}}, "states_at_the_fermi_level_per_eV_per_atom": 0.4, "mean_states_per_eV_per_atom_in_ranges_from_the_fermi_level": {"−1.5 to 0 eV": 0.21, "−0.3 to 0 eV": 0.36, "0 to 0.3 eV": 0.48, "0 to 1.5 eV": 0.95}, "shares_at_the_fermi_level_percent": {"Sc 3d": 86, "Se 4p": 5, "Ge 4p": 2, "the rest": 6}, "states_at_the_fermi_level_per_eV_per_atom_of_its_element": {"Sc 3d": 0.69, "Ge 4s": 0.003, "Ge 4p": 0.08, "Se 4p": 0.058}}, "structure": {"cell": {"a": 7.773, "b": 10.978, "c": 3.868}, "sites": [["Sc", "4g", 0.2623, 0, 0], ["Sc", "4j", 0, 0.2583, 0.5], ["Ge", "2c", 0.5, 0, 0.5], ["Se", "2d", 0, 0, 0.5], ["Se", "4e", 0.25, 0.25, 0]], "relaxed_in": "r²SCAN", "starting_structure": "a calculated one from the Alexandria database"}, "ground_state": {"method": "r²SCAN", "program": "our DFT code", "energy_above_hull_meV_per_atom": 1, "magnetic_order": "none"}, "notes_on_the_results": {"notes": ["Part of Sc 3d lies far down, among the s bands, which pull its lower mark down to −8.2 eV, so that isn't given as a value.", "Within 1.5 eV of the Fermi level the density of states, per eV and atom and averaged over about 0.1 eV, is highest (1.92) at the upper end of that range. Within 1.5 eV of the Fermi level it is lowest (0.088) at −1.05 eV."]}, "run_times": {"this_property": ["Our DFT code, r²SCAN single point with density of states (8 atoms, 324 k-points, 2,057-point k-mesh for the density of states): 19 s on 16 vCPUs (AMD EPYC)."]}}